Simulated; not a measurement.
{"series": "on α-cristobalite SiO₂(101) with 4.9 single silanols per nm²: first VL₄ binds at O–H and loses L as HL; and in this step NH₃ replaces the grafted group's L with NH₂, releasing HL", "what_changes": "the ligand L", "about": "These values are gathered from the members' own records, and the series may have further members that aren't given here. A pair of members is compared in the methods that have both. The methods disagree on it if two put it in opposite orders, each by more than any stated margin, and it's otherwise too close to tell if one is within that margin. Signs are counted likewise. A percentage is null where the mean size is within the margin. Agreement between methods doesn't show that they're right.", "quantities": [{"quantity": "the adsorption energy, in eV", "methods_and_checks": [{"for": ["Cl"], "about": "Plane-wave PAW DFT on slabs in the DFT code, with no zero-point terms. A learned potential proposed the structures, r²SCAN+rVV10 converged them, and any other method is a single point on those. This sort of step missed our check against measurements. Against 4 measured apparent activation energies, of silanes with silica's OH and of water with Al–CH₃, with zero-point terms added, r²SCAN+rVV10 was off by 0.27 eV on average (31% of their mean size), and too low in 2. On the same structures the error was 0.26 eV (30%) in HSE06-D3(BJ), 0.28 eV (33%) in rev-vdW-DF2, 0.48 eV (56%) in RPBE. Of 5 differences over 0.3 eV between those cases, r²SCAN+rVV10 had the right sign in 3, and was off by 0.45 eV (55%) on average. One reference was measured in supercritical CO₂, and one is our slope through two measured rates. No barrier of a metal precursor, or on a nitride, was checked. As a rough test of energies, one molecule's ligand exchanges in r²SCAN+rVV10 released this share of a whole cycle's measured heat, which includes the film's condensation: 72% for Al₂O₃. RPBE has no dispersion term, so can put a state that dispersion binds, as it does a large adsorbed molecule, far too high. The methods' agreement is therefore also counted without it. A value “on a cluster” is a hybrid's on the slab, corrected to the named method on a cluster that is cut from it, and so isn't independent of that hybrid's."}, {"for": ["NMe₂"], "about": "Plane-wave PAW DFT on slabs in the DFT code, with no zero-point terms. A learned potential proposed the structures, r²SCAN+rVV10 converged them, and any other method is a single point on those. This sort of step missed our check against measurements. Against 4 measured apparent activation energies, of silanes with silica's OH and of water with Al–CH₃, with zero-point terms added, r²SCAN+rVV10 was off by 0.27 eV on average (31% of their mean size), and too low in 2. On the same structures the error was 0.26 eV (30%) in HSE06-D3(BJ), 0.28 eV (33%) in rev-vdW-DF2, 0.48 eV (56%) in RPBE. Of 5 differences over 0.3 eV between those cases, r²SCAN+rVV10 had the right sign in 3, and was off by 0.45 eV (55%) on average. One reference was measured in supercritical CO₂, and one is our slope through two measured rates. No barrier of a metal precursor, or on a nitride, was checked. As a rough test of energies, one molecule's ligand exchanges in r²SCAN+rVV10 released this share of a whole cycle's measured heat, which includes the film's condensation: 72% for Al₂O₃. RPBE has no dispersion term, so can put a state that dispersion binds, as it does a large adsorbed molecule, far too high. The methods' agreement is therefore also counted without it."}], "members": [{"member": "Cl", "note": "Its own record lists a doubt. In its adsorbed state a bond of the surface's own has already changed.", "r²SCAN+rVV10": -1.31, "CCSD(T) on a cluster": -1.32, "HSE06-D3(BJ)": -1.37, "rev-vdW-DF2": -1.26, "RPBE": -1.03, "ωB97M-V on a cluster": -1.32}, {"member": "NMe₂", "note": "Its own record lists a doubt. Its path was built on a form of the surface that lies above the prepared one, by 0.26 eV in r²SCAN+rVV10.", "r²SCAN+rVV10": -0.64, "HSE06-D3(BJ)": -0.63, "rev-vdW-DF2": -0.6, "RPBE": -0.24, "ωB97M-V": -0.6}], "agreement": {"margin": 0.03, "all methods but CCSD(T) on a cluster and RPBE and ωB97M-V on a cluster": {"on_each_member's_sign": {"agree": 2, "disagree": 0}, "on_each_pair's_order": {"agree": 1, "disagree": 0}}, "all methods": {"on_each_member's_sign": {"agree": 2, "disagree": 0}, "on_each_pair's_order": {"agree": 1, "disagree": 0}}, "HSE06-D3(BJ) against r²SCAN+rVV10": {"on_each_member's_sign": {"agree": 2, "disagree": 0}, "on_each_pair's_order": {"agree": 1, "disagree": 0}, "mean_difference": -0.025, "mean_absolute_difference_as_percent_of_the_mean_size": 3.6, "mean_absolute_difference_in_changes_between_members_as_percent_of_their_mean_size": 10.4}, "rev-vdW-DF2 against r²SCAN+rVV10": {"on_each_member's_sign": {"agree": 2, "disagree": 0}, "on_each_pair's_order": {"agree": 1, "disagree": 0}, "mean_difference": 0.045, "mean_absolute_difference_as_percent_of_the_mean_size": 4.6, "mean_absolute_difference_in_changes_between_members_as_percent_of_their_mean_size": 1.5}, "RPBE against r²SCAN+rVV10": {"on_each_member's_sign": {"agree": 2, "disagree": 0}, "on_each_pair's_order": {"agree": 1, "disagree": 0}, "mean_difference": 0.34, "mean_absolute_difference_as_percent_of_the_mean_size": 34.9, "mean_absolute_difference_in_changes_between_members_as_percent_of_their_mean_size": 17.9}}}, {"quantity": "the reaction energy, in eV", "methods_and_checks": [{"for": ["Cl"], "about": "Plane-wave PAW DFT on slabs in the DFT code, with no zero-point terms. A learned potential proposed the structures, r²SCAN+rVV10 converged them, and any other method is a single point on those. This sort of step missed our check against measurements. Against 4 measured apparent activation energies, of silanes with silica's OH and of water with Al–CH₃, with zero-point terms added, r²SCAN+rVV10 was off by 0.27 eV on average (31% of their mean size), and too low in 2. On the same structures the error was 0.26 eV (30%) in HSE06-D3(BJ), 0.28 eV (33%) in rev-vdW-DF2, 0.48 eV (56%) in RPBE. Of 5 differences over 0.3 eV between those cases, r²SCAN+rVV10 had the right sign in 3, and was off by 0.45 eV (55%) on average. One reference was measured in supercritical CO₂, and one is our slope through two measured rates. No barrier of a metal precursor, or on a nitride, was checked. As a rough test of energies, one molecule's ligand exchanges in r²SCAN+rVV10 released this share of a whole cycle's measured heat, which includes the film's condensation: 72% for Al₂O₃. RPBE has no dispersion term, so can put a state that dispersion binds, as it does a large adsorbed molecule, far too high. The methods' agreement is therefore also counted without it. A value “on a cluster” is a hybrid's on the slab, corrected to the named method on a cluster that is cut from it, and so isn't independent of that hybrid's."}, {"for": ["NMe₂"], "about": "Plane-wave PAW DFT on slabs in the DFT code, with no zero-point terms. A learned potential proposed the structures, r²SCAN+rVV10 converged them, and any other method is a single point on those. This sort of step missed our check against measurements. Against 4 measured apparent activation energies, of silanes with silica's OH and of water with Al–CH₃, with zero-point terms added, r²SCAN+rVV10 was off by 0.27 eV on average (31% of their mean size), and too low in 2. On the same structures the error was 0.26 eV (30%) in HSE06-D3(BJ), 0.28 eV (33%) in rev-vdW-DF2, 0.48 eV (56%) in RPBE. Of 5 differences over 0.3 eV between those cases, r²SCAN+rVV10 had the right sign in 3, and was off by 0.45 eV (55%) on average. One reference was measured in supercritical CO₂, and one is our slope through two measured rates. No barrier of a metal precursor, or on a nitride, was checked. As a rough test of energies, one molecule's ligand exchanges in r²SCAN+rVV10 released this share of a whole cycle's measured heat, which includes the film's condensation: 72% for Al₂O₃. RPBE has no dispersion term, so can put a state that dispersion binds, as it does a large adsorbed molecule, far too high. The methods' agreement is therefore also counted without it."}], "members": [{"member": "Cl", "note": "Its own record lists a doubt.", "r²SCAN+rVV10": 0.37, "HSE06-D3(BJ)": 0.28, "rev-vdW-DF2": 0.29, "RPBE": 0.08}, {"member": "NMe₂", "note": "Its own record lists a doubt. Its path was built on a form of the surface that lies above the prepared one, by 0.26 eV in r²SCAN+rVV10.", "r²SCAN+rVV10": 0.08, "HSE06-D3(BJ)": 0.03, "rev-vdW-DF2": 0.06, "RPBE": -0.35, "ωB97M-V": 0.07}], "agreement": {"margin": 0.03, "all methods but RPBE": {"on_each_member's_sign": {"agree": 1, "disagree": 0, "too_close_to_tell": 1}, "on_each_pair's_order": {"agree": 1, "disagree": 0}}, "all methods": {"on_each_member's_sign": {"agree": 1, "disagree": 1}, "on_each_pair's_order": {"agree": 1, "disagree": 0}}, "HSE06-D3(BJ) against r²SCAN+rVV10": {"on_each_member's_sign": {"agree": 1, "disagree": 0, "too_close_to_tell": 1}, "on_each_pair's_order": {"agree": 1, "disagree": 0}, "mean_difference": -0.07, "mean_absolute_difference_as_percent_of_the_mean_size": 31.1, "mean_absolute_difference_in_changes_between_members_as_percent_of_their_mean_size": 13.8}, "rev-vdW-DF2 against r²SCAN+rVV10": {"on_each_member's_sign": {"agree": 2, "disagree": 0}, "on_each_pair's_order": {"agree": 1, "disagree": 0}, "mean_difference": -0.05, "mean_absolute_difference_as_percent_of_the_mean_size": 22.2, "mean_absolute_difference_in_changes_between_members_as_percent_of_their_mean_size": 20.7}, "RPBE against r²SCAN+rVV10": {"on_each_member's_sign": {"agree": 1, "disagree": 1}, "on_each_pair's_order": {"agree": 1, "disagree": 0}, "mean_difference": -0.36, "mean_absolute_difference_as_percent_of_the_mean_size": 160.0, "mean_absolute_difference_in_changes_between_members_as_percent_of_their_mean_size": 48.3}}}]}